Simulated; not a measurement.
{"film": "amorphous InGaZnO₄", "defect": "one added H", "method": "Plane-wave PAW DFT in VASP 6.6.1, with the potentials In_d, Ga_d_GW, Zn, O and H, at 450 eV, in a periodic amorphous cell of about 72 metal atoms, made self-consistent at the one k-point (¼, ¼, ¼). Each run begins with a rough one in PBEsol, which in a charged cell gives a BRMIX warning, as it starts from neutral atoms. Every run is a single point at a structure that r²SCAN relaxed in our DFT code, in a cell that a learned potential had quenched. A defect's structure is a minimum from a search about one site. It needn't be the lowest there, nor its charge the stable one. The cell has one defect for about 100 O, and a uniform background cancels any charge. Its O are matched to the perfect film's by the least movement, which also names any vacant site, and a distance from the defect is from the nearest of that site and its H. r²SCAN and LAK are meta-GGAs, and HSE06 is a screened hybrid. A quadrupole coupling, as NMR sees it, is C_Q = eQV_zz/h, where V_zz is the largest principal value in size of the electric field gradient at the nucleus, with the atoms at rest and no spin. η is that tensor's asymmetry, from 0 to 1, and near 1 the sign of C_Q means little. Q is 2.85783 for ²H, −25.58 for ¹⁷O, 772 for ¹¹⁵In, 107 for ⁷¹Ga and 122 for ⁶⁷Zn, in mb (Pyykkö, Mol. Phys. 116, 1328, 2018), the last good to 8%. The cores are frozen, so their polarisation is left out. The atoms described are any H, any hydroxyl's O, the nearest metal to any H on metal and, where electrons are trapped, the nearby metal or pair of metals whose spheres gain most s electrons in r²SCAN. Beside an H, those must also match the metals that hold the electrons in our DFT code. If that leaves no O or no metal, the most changed one is added, which is that within 4 Å whose 1s level the defect moves most, up or down. In, Ga and Zn count as bonded to O within 2.65, 2.35 and 2.5 Å, and to H within 2.45, 2.2 and 2.25, and H to O within 1.3.", "film's_making": "The film is modelled by 8 cubic, periodic and stoichiometric cells of 168 atoms, with no surface and no hydrogen of their own. A learned potential cooled each from a melt, at 10 K/ps from 1,900 to 700 K, at no pressure. r²SCAN relaxed the cells to zero pressure, though a cube keeps a shear stress of about 1 GPa, and aged them: it put a vacancy (neutral, and +2) or a proton at each O, or a hydride beside each metal atom, relaxed, undid that and relaxed again, and kept any form that was over 0.04 eV lower with no O–O or metal–metal bond. A wider search can still find lower ones. A sputtered or ALD film isn't made so, and its structure may differ.", "known_errors": "Against PySCF's r²SCAN with all electrons in 11 small molecules, the gradients at In, Ga and Zn were on average 10 to 12% too small with the usual potentials, and 2 to 4% with semicore ones, which free the next s and p shells. With either they were about 4% too small at O, and 3% too large at H. In four cells of amorphous InGaZnO₄, semicore potentials raised In's by 10%, Ga's by 9% and Zn's by 4%. No value here is corrected for that. In five defects' cells with the usual potentials, a cutoff of 600 eV or four k-points moved an element's in r²SCAN by under 1% on average. No larger cell was tried, and no second code has repeated a film.", "lab_check": "Against seven measured couplings of Zn, Ga and O in crystalline oxides and hydroxides, r²SCAN's median miss was 20%, which misses our bar of 15%, LAK's 20% and HSE06's 18%. r²SCAN's were 20 to 26% too small at three Ga, 43% at the one Zn, and up to 17% too large at three O. With semicore potentials, which we tried afterwards, its median miss was 18%. We found none at In or H, or in a film.", "series": "Quadrupole couplings: added H atoms in amorphous InGaZnO₄", "cell": {"name": "cell 8, site 111", "atoms_with_no_defect": "In24 Ga24 Zn24 O96", "side_Å": 12.92, "film's_density_g/cm³": 5.84}, "charge": "−1", "hydrogen_is": "a hydroxyl", "atoms_within_4_Å_of_the_defect_or_described_below,_by_their_numbers_in_this_cell,_xyz_in_Å": "H 168: 0.00 0.00 0.00; O 159: -0.03 0.31 0.92; O 153: -0.73 1.24 -1.53; O 131: -0.92 -1.92 -0.44; Zn 51: -1.55 -1.21 1.24; In 15: 0.31 2.40 0.11; Zn 50: 1.64 -0.16 1.80; Zn 48: -1.46 -0.67 -1.90; Zn 60: 0.91 -2.66 -0.04; O 135: 2.10 0.07 -2.34; O 77: 1.57 -2.23 1.74; O 103: 2.44 2.15 -0.20; O 91: -1.76 2.79 0.60; O 111: -3.24 -0.35 1.35; O 160: 3.39 -0.11 1.02; Zn 58: 3.40 0.38 -0.92; In 12: -2.77 2.00 -1.20; O 130: 1.97 -2.58 -1.63; Ga 36: 1.40 -1.51 -2.99; O 117: -0.41 -1.42 -3.35; O 116: -3.26 -0.01 -1.83; Zn 49: -0.34 1.78 -3.29; O 136: -1.12 -1.94 3.04; O 92: 1.54 0.84 3.43; Zn 57: 5.76 0.89 -1.48", "about_this_form": ["In r²SCAN this form's highest filled level lies over the conduction edge or within 0.3 eV of it, so in a larger cell the band may take its electrons.", "Its H is bonded as at charge +1, and metals nearby trap the two further electrons. Except in Ga-rich films with no In, such forms nearly always lie over their site's form at +1 in HSE06, even with the Fermi level at the conduction edge.", "The film doesn't go back once this defect is undone, so its changes include a lasting rearrangement."], "nuclei": [{"nucleus": "²H of atom 168", "is": "a hydroxyl's H", "neighbours_(and_how_many_O_each_metal_has)": "nearest O at 0.972 and 2.10 Å; its O has Zn at 1.95 Å (4 O), Zn at 2.17 Å (4 O), In at 2.27 Å (6 O)", "C_Q_MHz": {"r²SCAN": 0.277, "LAK": 0.277, "HSE06": 0.28}, "η": {"r²SCAN": 0.04, "LAK": 0.04, "HSE06": 0.03}}, {"nucleus": "¹⁷O of atom 159", "is": "a hydroxyl's O", "neighbours_(and_how_many_O_each_metal_has)": "Zn at 1.95 Å (4 O), Zn at 2.17 Å (4 O), In at 2.27 Å (6 O); H at 0.972 Å", "from_the_defect_Å": 0.97, "in_the_perfect_film": "Zn at 1.87 Å (4 O), Zn at 1.90 Å (4 O), In at 2.06 Å (6 O)", "moved_from_there_Å": 0.14, "in_the_perfect_film_in_r²SCAN": {"C_Q_MHz": 5.09, "η": 0.69}, "C_Q_MHz": {"r²SCAN": -5.32, "LAK": -5.71, "HSE06": -5.31}, "η": {"r²SCAN": 0.36, "LAK": 0.32, "HSE06": 0.37}}, {"nucleus": "⁶⁷Zn of atom 58", "is": "a metal with a share of the trapped electrons", "neighbours": "O at 1.95, 2.00 and 2.14 Å; nearest metal Zn at 2.48 Å", "from_the_defect_Å": 3.54, "in_the_perfect_film": "O at 1.92, 1.95, 2.02 and 2.13 Å; nearest metal Zn at 2.66 Å", "moved_from_there_Å": 0.2, "s_electrons_gained_in_r²SCAN": 0.1, "in_the_perfect_film_in_r²SCAN": {"C_Q_MHz": 30.4, "η": 0.54}, "C_Q_MHz": {"r²SCAN": 19.1, "LAK": 20.1, "HSE06": 20.8}, "η": {"r²SCAN": 0.8, "LAK": 0.68, "HSE06": 0.62}}, {"nucleus": "⁶⁷Zn of atom 57", "is": "a metal with a share of the trapped electrons", "neighbours": "O at 1.94, 2.03 and 2.13 Å; nearest metal Zn at 2.48 Å", "from_the_defect_Å": 6.02, "in_the_perfect_film": "O at 1.91, 1.95, 1.99 and 2.07 Å; nearest metal In at 3.00 Å", "moved_from_there_Å": 1.07, "s_electrons_gained_in_r²SCAN": 0.06, "in_the_perfect_film_in_r²SCAN": {"C_Q_MHz": 32.9, "η": 0.21}, "C_Q_MHz": {"r²SCAN": -20.8, "LAK": -21.5, "HSE06": -22.6}, "η": {"r²SCAN": 0.72, "LAK": 0.69, "HSE06": 0.65}}], "other_atoms_within_4_Å": {"columns": "the atom (and its neighbours), its distance from the defect in Å, C_Q in MHz in the perfect film in r²SCAN, the same here in r²SCAN, LAK and HSE06, and η here in r²SCAN", "rows": ["O 153 (In2Zn2) 2.10 -1.13 1.20 1.14 1.19 0.33", "O 131 (Zn4) 2.17 1.60 1.76 1.62 1.85 0.68", "Zn 51 (4 O) 2.33 -12.8 28.3 29.0 28.9 0.44", "In 15 (6 O) 2.42 -294 -139 -137 -148 0.85", "Zn 50 (4 O) 2.44 29.1 23.3 23.6 23.9 0.47", "Zn 48 (4 O) 2.49 16.9 -21.1 -21.2 -21.9 0.65", "Zn 60 (4 O) 2.81 21.0 17.7 18.0 18.2 0.82", "O 135 (Ga2Zn) 3.14 4.86 4.14 3.92 4.38 0.35", "O 77 (InGaZn2) 3.23 2.62 2.73 2.57 2.83 0.62", "O 103 (InZn3) 3.26 1.85 2.55 2.37 2.72 0.94", "O 91 (In4) 3.36 2.69 2.31 2.08 2.52 0.37", "O 111 (In2Zn2) 3.53 3.02 -2.73 -2.64 -2.73 0.83", "O 160 (InZn3) 3.54 -2.50 -2.84 -2.58 -2.97 0.86", "In 12 (5 O, was 6 O) 3.62 -240 -191 -188 -201 0.72", "O 130 (Ga2Zn2, was Ga2Zn) 3.63 5.13 5.05 4.82 5.17 0.10", "Ga 36 (4 O) 3.63 14.3 -11.0 -11.0 -11.3 0.56", "O 117 (Ga2Zn) 3.66 4.85 4.73 4.48 4.87 0.12", "O 116 (InZn3) 3.73 0.58 2.36 2.18 2.48 0.51", "Zn 49 (4 O) 3.76 -24.7 25.1 25.6 -25.9 0.99", "O 136 (Ga2Zn) 3.78 4.07 4.18 3.87 4.32 0.62", "O 92 (InGaZn) 3.85 4.51 4.90 4.51 5.15 0.49"]}, "run_times": ["r²SCAN ground state, with core levels and field gradients, in VASP, 2 runs (168 to 169 atoms): 492 to 899 s each on 16 vCPUs (AMD EPYC, Intel Xeon).", "LAK ground state, with core levels and field gradients, in VASP (169 atoms): 712 s on 16 vCPUs (Intel Xeon).", "HSE06 ground state, with core levels and field gradients, in VASP (169 atoms): 4,186 s on 16 vCPUs (AMD EPYC)."]}